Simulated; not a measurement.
{"formula": "ThSi", "space_group": "Pnma", "property": "relaxed structure and ground state", "method": {"name": "LDA", "program": "dft", "in_general": "The crystal is relaxed with density functional theory in a plane-wave PAW code, using LDA, the local density approximation, with spin. DFT starts from a learned potential's guess (PET-MAD or PET-OMat) where that lies near the starting structure, and from the starting structure too where the guess goes far. A few collinear magnetic orders are tried wherever a moment survives, and the relaxation keeps the starting symmetry unless such an order lowers it. All this is at 0 K, for perfectly ordered crystals, without zero-point energy, spin–orbit coupling, a Hubbard U or long-range dispersion forces.", "caveats": ["Its PAW files were made for PBE, and in tests two programs' LDA formation energies typically differed by 0.01 eV per atom, and by 0.02 in oxides."]}, "notes": ["Thorium has no stable isotope, so this crystal is radioactive."], "structure": {"cell": {"a": 7.892, "b": 4.042, "c": 5.802}, "sites": [["Th", "4c", 0.1801, 0.25, 0.1221], ["Si", "4c", 0.0371, 0.25, 0.6247]], "relaxed_in": "LDA", "starting_structure": "a measured one from the Crystallography Open Database", "before_relaxation": {"space_group": "Pnma", "cell": {"a": 7.88, "b": 4.15, "c": 5.89}, "sites": [["Th", "4c", 0.18, 0.25, 0.13], ["Si", "4c", 0.03, 0.25, 0.61]]}}, "values": {"volume_Å3_per_atom": 23.13, "density_g_per_cm3": 9.34, "formation_energy_eV_per_atom": -0.689, "band_gap_eV": 0.0, "magnetic_order": "none"}, "measured": ["Measured at an unlisted temperature: a = 7.880 Å, b = 4.150 Å and c = 5.890 Å (Jacobson et al., Journal of the American Chemical Society 78, 4850, 1956; COD 4124657). The relaxed volume is 3.9% smaller. In the measured cell, the relaxed fractional coordinates put every atom within 0.11 Å of its measured place. One Si atom's 2 nearest Si in the measured crystal lie at a mean of 2.49 Å, and in the relaxed one the same atoms lie at a mean of 2.55 Å. Either the calculation or the measurement may be at fault, since published coordinates are often much less sure than the cell."], "notes_on_the_results": {"notes": ["Relaxed ThSi: space group Pnma, 8 atoms in the primitive cell, 23.13 Å³ per atom, 9.34 g/cm³", "Neighbours: Th has 7 Si at 3.01 to 3.16 Å and 6 Th (4 at 3.70 and 2 at 3.76 Å). Si has 2 Si at 2.55 Å (105° apart) and 7 Th at 3.01 to 3.16 Å.", "Formation energy: −0.689 eV per atom, from fcc Th (space group Fm-3m) and Si (space group Fd-3m).", "Magnetism: no moments. No lower state came from starting with parallel or opposed spins.", "Band gap (LDA): none, so it is a metal. The density of states at the Fermi level, averaged over about 0.1 eV, is 0.74 per eV per atom."]}, "run_times": {"this_calculation": ["LDA single point, 10 runs (8 atoms): from 7 s (48 k-points, spin-polarised) to 20 s (200 k-points, spin-polarised, light settings) on 4 vCPUs, summing to 2.0 min.", "LDA single point, 2 runs (16 atoms, 90 k-points, spin-polarised, light settings): 10 to 11 s each on 16 vCPUs.", "LDA relaxation (8 atoms, 210 k-points, 6 steps): 17 s on 4 vCPUs (Intel Xeon).", "LDA single point with band energies (8 atoms, 240 k-points, bands at 212 k-points): 19 s on 4 vCPUs (Intel Xeon).", "Together these used 16 vCPU-minutes."]}}